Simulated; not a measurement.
{"formula": "Mg2ScTaO6", "space_group": "R3", "property": "spontaneous polarisation and its reversal", "method": {"name": "r²SCAN, by the Berry phase along a path from a relaxed non-polar structure, at 0 K", "program": "The DFT code, with our own scripts for that structure, the path, the branch and the barrier", "known_error": "In our tests on 22 ferroelectric phases, the polarisation at 0 K was typically 28% from the one measured at finite temperature and usually too high, by half or more in all five with barriers under 5 meV per atom. At worst it was 6.6 times the measured one in SrBi₂Ta₂O₉ and 3.5 times in Sn₂P₂S₆, or 1.9 and 2.3 times other published values, which we took up only after seeing those misses. No measurement tests the barrier or the field."}, "notes": ["The polarisation is the change from the reference, a non-polar structure halfway to the reversed crystal, on the one branch that the Berry phase follows over 7 points of a path from there to the crystal, which are interpolated and not relaxed. It is the charge that this route carries, and one that moves other atoms, or turns whole molecules, can give another size or the opposite sign.", "The reference was relaxed with its symmetry held, and is given with its own axes, origin and order of sites.", "The shifts of the crystal's sites run from the reference to the crystal, and are measured from the mean of the O atoms.", "The ideal field comes from the path's steepest slope of the energy against the polarisation, with the whole crystal turning over at once. Real crystals switch at far lower fields, by moving the walls between domains, if they don't break down first.", "Of four far references that were found, DFT was given only the two that a learned potential, PET-OMat, chose after relaxing each itself. No value here is the potential's.", "References were sought only in the crystal's primitive cell. An antipolar order that needs a larger cell wasn't tried, and could lie far lower, even below the crystal.", "The values leave out spin–orbit coupling.", "The remaining notes are on the crystal's structure and ground state.", "In a wide-gap oxide of Ti, V, Nb, Ta, Mo or W, the gap in r²SCAN is typically 0 to 15% below the measured edge of absorption, by our tests.", "With spin–orbit coupling a gap in r²SCAN is usually too narrow, so it needn't be nearer the real one than the gap without."], "caution": "Some of these results are doubtful; see the notes after them.", "structure": {"cell": {"a": 5.201, "c": 14.052}, "sites": [["Mg", "3a", 0, 0, 0], ["Mg", "3a", 0, 0, 0.499], ["Sc", "3a", 0, 0, 0.7123], ["Ta", "3a", 0, 0, 0.2074], ["O", "9b", 0.0327, 0.3444, 0.2715], ["O", "9b", 0.0408, 0.6709, 0.7756]], "relaxed_in": "r²SCAN", "starting_structure": "a calculated one from the Alexandria database"}, "values": {"spontaneous_polarisation_μC_per_cm2": 82.8, "switching_barrier_upper_bound_meV_per_atom": 79.9, "polar_well_depth_upper_bound_meV_per_atom": 46.7, "ideal_switching_field_upper_bound_MV_per_cm": 51.8, "its_components_along_the_axes_μC_per_cm2": {"c": 82.8}, "quanta_between_branches_μC_per_cm2": {"c": 205}, "shifts_along_the_polarisation_Å": {"Mg1": 0.22, "Mg2": 1.44, "Sc": 0.31, "Ta": 0.24, "O1": -0.09, "O2": 0.09}, "reference_band_gap_eV": 4.6, "reference_energy_above_the_crystal_meV_per_atom": 46.7, "reference_structure": {"space_group": "R-3", "cell": {"a": 5.275, "c": 14.012}, "sites": [["Mg", "6c", 0, 0, 0.294], ["Sc", "3a", 0, 0, 0], ["Ta", "3b", 0, 0, 0.5], ["O", "18f", 0.0171, 0.3051, 0.5879]]}}, "ground_state": {"method": "r²SCAN", "program": "dft", "energy_above_hull_meV_per_atom": 15, "magnetic_order": "none"}, "notes_on_the_results": {"notes": ["The path has a hump, 50% of the way from the crystal to the reference. It may be far smaller or absent on a better path, and another route could be easier. Without the hump, the barrier would be the reference's own height.", "The path has a gap at every point that was calculated.", "Another reference, in space group R32, lies 347 meV per atom above the crystal. Its unrelaxed path's barrier is 347 meV per atom. By that route the polarisation would be 122 μC/cm² along −c, since other atoms end in other places, and so more or less charge is carried across the crystal.", "The search went on to far references, which take a large shear, or a shift of over 1.2 Å for some atom or 0.56 Å as a root mean square. Their paths' values are printed only for comparison, since a real crystal may well not switch by so long a route.", "A far one, in space group R32, lies 301 meV per atom above the crystal. Its unrelaxed path's barrier is 486 meV per atom, and it carries 82.8 μC/cm².", "A far one, in space group C2/m, lies 359 meV per atom above the crystal. Its unrelaxed path's barrier is 761 meV per atom, and it carries 14.4 μC/cm²."]}, "run_times": {"this_property": ["r²SCAN relaxation, 5 runs (10 atoms): from 8 s (108 k-points, 2 steps) to 23 s (108 k-points, 11 steps) on 4 vCPUs (AMD EPYC), summing to 65 s.", "r²SCAN relaxation, 3 runs (10 atoms): from 8 s (80 k-points, 5 steps) to 14 s (392 k-points, 2 steps) on 16 vCPUs (AMD EPYC), summing to 34 s.", "r²SCAN single point, 3 runs (10 atoms): from 9 s (7×7×7 k-mesh) to 11 s (432 k-points) on 4 vCPUs (AMD EPYC), summing to 30 s.", "r²SCAN single point with band energies, 7 runs (10 atoms): from 6 s (98 k-points, bands at 10 k-points) to 15 s (108 k-points, bands at 65 k-points) on 4 vCPUs (AMD EPYC), summing to 69 s.", "r²SCAN single point with band energies (10 atoms, 80 k-points, bands at 258 k-points): 9 s on 16 vCPUs (AMD EPYC).", "r²SCAN single point with Berry-phase polarisation, 31 runs (10 atoms, 5×5×5 k-mesh): 6 to 15 s each on 4 vCPUs (AMD EPYC), summing to 4.9 min.", "The learned potential PET-OMat, screening of polarisation-switching paths (10 atoms, 4 paths): 31 s on 4 vCPUs (AMD EPYC).", "Together these used 44 vCPU-minutes."]}}